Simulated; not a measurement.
{"property": "binding energies and charge levels of a defect pair", "host": "rutile SnO₂", "formula": "SnO2", "space_group": "P4_2/mnm", "defect": "In on a site of Sn next to In on a site of Sn", "symbol": "In_Sn–In_Sn", "method": "The defects' values and the gaps are calculated by DFT, and not measured. The main ones are the hybrid HSE06's, with PBE0's and r²SCAN's beside them where those were obtained. The program is the DFT code, a plane-wave PAW code, at 420 eV, with one mean-value k-point in each supercell. In every functional the cell is held at r²SCAN's lattice, and the host's sites and the distances between them are r²SCAN's. At each charge r²SCAN relaxed many starts in the small cell (sites, bonds made or broken, spins and random moves), and the best of those in the main cell. HSE06 then relaxed the best few at the charges that might be stable, with further starts where a carrier might settle on one atom. PBE0, whose gap is wider, relaxed HSE06's lowest states again. Charged cells have Kumagai and Oba's correction (Phys. Rev. B 89, 195205), by our own code, with the static permittivity. Band edges are the perfect crystal's in the same functional, a hybrid's from a coarse mesh plus r²SCAN's change to a fine one, and they aren't shifted to the measured gap. As a check of the size, r²SCAN's lowest structures were relaxed again in the large cell. There is no spin–orbit coupling, dispersion term or vibrational energy. Each run's spin is collinear and fixed. Open shells with no net spin were tried only on dangling bonds in a covalent crystal, or where some moments had turned over by themselves. Holes on separate anions were mostly tried only with parallel spins, so their net spin is undecided.", "known_error": "Against 60 measured levels of pairs, most of them in Si and none a deep one in an oxide, this method's HSE06 missed by 0.09 eV on average and by at most 0.42, so close levels or spins may be in the wrong order, and 14 of the 60 came out metastable or at or beyond a band's edge. Against 18 measured binding energies HSE06 missed by 0.21 eV on average and by at most 0.74, nearly always binding too strongly. Other functionals' values weren't checked against measurements. Levels in wide-gap oxides and nitrides are probably less sure, since they move with the share of exact exchange. The large cell moved about 95% of r²SCAN's levels and bindings by 0.09 eV or less, though it tends to move a layered host's further. Searching 61 defects again, with three times the random moves, found a lower state in HSE06 for 5 of them, by 0.2 to 0.5 eV, and at 7 of 183 stable charges.", "definitions": "The two parts are nearest neighbours of their kinds of site, and an interstitial lies beside its partner or on an atom beside it. A binding energy is the separate parts' energy less the pair's, so it's positive where they attract. At a fixed charge the parts share it in the cheapest way that their counted states allow, which may leave a hole (h⁺) or an electron (e⁻) to the crystal. At a given Fermi level each has its own stable charge, and electrons come and go at that level. A neutral defect is the lowest of its neutral state and its charged ones with their carriers given to the crystal, at the band's edge or self-trapped. Each charge has the lowest sites, shape and spin that were found for it, so a level may join states on unlike sites. Levels are thermodynamic. Stable charges, structures and unlabelled values are HSE06's. A level at or just beyond an edge is of a localised state, and may lie inside the real gap, above all where HSE06's is too narrow. Another functional's values are for the same charges, from its own valence band, and may lie outside its own gap. They're left out where no such state was obtained in it, or its lowest isn't counted. A state isn't counted if a carrier has over 30% of its weight spread on the far half of the atoms, so shallow, hydrogen-like levels are missing, and such a donor or acceptor shows as charged across the gap. Nor is one in which the host breaks down at an extreme charge, by joining its anions with more holes than the parts bring or by further atoms leaving their sites, though most that have a milder charge's shape do count, as do most pairs with v_O at +2. Such states weren't searched in full. A state's energy is its cell's less the perfect cell's, with its electrons exchanged at the valence band's top and no reservoir for its atoms. Its nearest atoms are in Å from its middle. An atom's moment is the spin in its share of the cell, which can be a neighbour's dangling bond's. A small v is a vacancy.", "notes_with_values_in_HSE06_unless_they_name_another_method": ["Some of these results are doubtful; see the notes after them."], "band_gap_eV": {"HSE06": 2.84, "PBE0": 3.55, "r2SCAN": 1.77}, "binding_energies": {"at_fixed_charge": [{"reaction": "In_Sn(0) + In_Sn(+1) → In_Sn–In_Sn(+1)", "binding_eV": {"HSE06": 0.25, "PBE0": 0.26}}, {"reaction": "In_Sn(0) + In_Sn(0) → In_Sn–In_Sn(0)", "binding_eV": {"HSE06": 0.32, "PBE0": 0.32}}, {"reaction": "In_Sn(-1) + In_Sn(0) → In_Sn–In_Sn(-1)", "binding_eV": {"HSE06": 0.23, "PBE0": 0.24}}, {"reaction": "In_Sn(-1) + In_Sn(-1) → In_Sn–In_Sn(-2)", "binding_eV": {"HSE06": -0.39, "PBE0": -0.39, "r2SCAN": -0.39, "r2SCAN_in_the_large_cell": -0.38}}], "by_fermi_level_in_HSE06": [{"fermi_level": "the valence band's top", "reaction": "In_Sn(+1) + In_Sn(+1) + e⁻ → In_Sn–In_Sn(+1)", "doubt": "Undecided, since in HSE06 it would move by +1.1 eV with the rearranged states that aren't counted.", "binding_eV": {"HSE06": -0.01}}, {"fermi_level": "mid-gap", "reaction": "In_Sn(-1) + In_Sn(-1) → In_Sn–In_Sn(-2)", "binding_eV": {"HSE06": -0.39}}, {"fermi_level": "the conduction band's bottom", "reaction": "In_Sn(-1) + In_Sn(-1) → In_Sn–In_Sn(-2)", "binding_eV": {"HSE06": -0.39}}], "between_neutral_defects_in_HSE06": {"binding_eV": {"HSE06": 0.32}, "with_their_carriers_in_the_crystal": []}, "further_apart_in_r2SCAN": {"charge": -2, "about": "Some pairings beyond nearest neighbours, on the nearest pair's kinds of site, each relaxed once at its spin, with no search. A negative energy means that it's bound more strongly.", "pairings": [{"sites_apart_Å": 4.76, "energy_above_the_nearest_pair_eV": {"r2SCAN": -0.15}}, {"sites_apart_Å": 4.76, "energy_above_the_nearest_pair_eV": {"r2SCAN": -0.13}}]}}, "stable_charges_in_HSE06": [1, 0, -1, -2], "charge_transition_levels": [{"transition": "(+1/0)", "above_valence_band_eV": {"HSE06": 0.2, "PBE0": 0.59}, "below_conduction_band_in_HSE06_eV": 2.64}, {"transition": "(0/-1)", "above_valence_band_eV": {"HSE06": 0.62, "PBE0": 1.01}, "below_conduction_band_in_HSE06_eV": 2.22}, {"transition": "(-1/-2)", "above_valence_band_eV": {"HSE06": 1.16, "PBE0": 1.55, "r2SCAN": 0.43, "r2SCAN_in_the_large_cell": 0.41}, "below_conduction_band_in_HSE06_eV": 1.68}], "parts_alone": {"In_Sn": {"stable_charges_in_HSE06": [1, 0, -1], "charge_transition_levels": [{"transition": "(+1/0)", "above_valence_band_eV": {"HSE06": 0.27, "PBE0": 0.66}, "below_conduction_band_in_HSE06_eV": 2.57}, {"transition": "(0/-1)", "above_valence_band_eV": {"HSE06": 0.53, "PBE0": 0.92}, "below_conduction_band_in_HSE06_eV": 2.31}]}}, "states": [{"method": "HSE06", "charge": 2, "stable_for_fermi_levels_eV": null, "net_spin_μB": 2, "structure": "One In lies 0.31 Å from a 6-fold site of Sn, with 6 O at 2.06 to 2.32 Å. One In lies on a 6-fold site of Sn, with 6 O at 2.06 to 2.28 Å. Those two atoms are 3.96 Å apart. Its largest moments, in μB, are -0.92 on O, 0.91 on O, 0.90 on O and 0.87 on O. With opposed moments it may be a broken-symmetry stand-in, in which case the true spin state and the gaps to other spins may differ.", "energy_eV": {"HSE06": 858.834}, "of_which_Kumagai_Oba_correction_eV": 0.524}, {"method": "HSE06", "charge": 1, "stable_for_fermi_levels_eV": [0.0, 0.2], "net_spin_μB": 1, "structure": "One In lies on a 6-fold site of Sn, with 6 O at 2.07 to 2.30 Å. One In lies on a 6-fold site of Sn, with 6 O at 2.05 to 2.29 Å. Those two atoms are 4.05 Å apart. Its largest moments, in μB, are 0.93 on O, -0.91 on O and 0.90 on O. With opposed moments it may be a broken-symmetry stand-in, in which case the true spin state and the gaps to other spins may differ.", "energy_eV": {"HSE06": 858.51}, "of_which_Kumagai_Oba_correction_eV": 0.108, "nearest_atoms": ["In -1.37 1.28 -0.76", "In 1.37 -1.28 0.76", "O 2.70 -2.84 0.83", "O -2.19 2.09 0.95", "O -2.18 2.09 -2.49", "O 2.11 -0.26 -0.90", "O -2.62 -0.41 -0.77", "O 0.30 2.55 -0.76", "O 2.11 -0.30 2.49", "O 0.25 -2.17 -0.83", "O -0.30 0.17 0.92", "O 0.24 -2.23 2.51", "O -0.26 0.17 -2.44"], "next_state_found": {"method": "HSE06", "higher_by_eV": {"HSE06": 0.0}, "net_spin_μB": 3, "structure": "One In lies on a 6-fold site of Sn, with 6 O at 2.05 to 2.29 Å. One In lies on a 6-fold site of Sn, with 6 O at 2.07 to 2.30 Å. Those two atoms are 4.05 Å apart. Its largest moments, in μB, are 0.93 on O, 0.90 on O and 0.90 on O."}}, {"method": "HSE06", "charge": 0, "stable_for_fermi_levels_eV": [0.2, 0.62], "net_spin_μB": 2, "structure": "One In lies on a 6-fold site of Sn, with 6 O at 2.07 to 2.23 Å. One In lies on a 6-fold site of Sn, with 6 O at 2.06 to 2.30 Å. Those two atoms are 4.08 Å apart. Its largest moments, in μB, are 0.92 on O and 0.90 on O.", "energy_eV": {"HSE06": 858.708}, "of_which_Kumagai_Oba_correction_eV": 0, "nearest_atoms": ["In 1.33 -1.33 0.79", "In -1.33 1.33 -0.79", "O -2.12 2.13 -2.52", "O 2.77 -2.81 0.78", "O -2.14 2.13 0.93", "O 0.34 2.61 -0.81", "O -2.59 -0.36 -0.80", "O 0.29 -2.17 2.46", "O 2.16 -0.28 2.45", "O 2.13 -0.27 -0.88", "O 0.27 -2.15 -0.88", "O -0.25 0.25 0.86", "O -0.21 0.21 -2.47"], "next_state_found": {"method": "HSE06", "higher_by_eV": {"HSE06": 0.15}, "net_spin_μB": 2, "structure": "One In lies on a 6-fold site of Sn, with 6 O at 2.04 to 2.29 Å. One In lies on a 6-fold site of Sn, with 6 O at 2.08 to 2.26 Å. Those two atoms are 4.03 Å apart. Its largest moments, in μB, are 0.92 on O and 0.90 on O."}}, {"method": "HSE06", "charge": -1, "stable_for_fermi_levels_eV": [0.62, 1.16], "net_spin_μB": 1, "structure": "One In lies on a 6-fold site of Sn, with 6 O at 2.09 to 2.25 Å. One In lies on a 6-fold site of Sn, with 6 O at 2.05 to 2.21 Å. Those two atoms are 3.98 Å apart. Its largest moments, in μB, are 0.91 on O.", "energy_eV": {"HSE06": 859.323}, "of_which_Kumagai_Oba_correction_eV": 0.181, "nearest_atoms": ["In -1.28 1.28 -0.83", "In 1.28 -1.28 0.83", "O 2.71 -2.75 0.83", "O -2.17 2.18 -2.49", "O 0.30 2.69 -0.76", "O -2.68 -0.31 -0.75", "O 2.10 -0.22 -0.83", "O 0.22 -2.11 -0.83", "O -2.16 2.16 0.91", "O 0.23 -2.11 2.49", "O 2.11 -0.23 2.49", "O -0.28 0.28 -2.44", "O -0.28 0.28 0.93"], "next_state_found": {"method": "HSE06", "higher_by_eV": {"HSE06": 0.08}, "net_spin_μB": 1, "structure": "One In lies on a 6-fold site of Sn, with 6 O at 2.08 to 2.25 Å. One In lies on a 6-fold site of Sn, with 6 O at 2.08 to 2.25 Å. Those two atoms are 3.32 Å apart. Its largest moments, in μB, are 0.92 on O."}}, {"method": "HSE06", "charge": -2, "stable_for_fermi_levels_eV": [1.16, 2.84], "net_spin_μB": 0, "structure": "One In lies on a 6-fold site of Sn, with 6 O at 2.10 to 2.16 Å. One In lies on a 6-fold site of Sn, with 6 O at 2.08 to 2.16 Å. Those two atoms are 3.70 Å apart.", "energy_eV": {"HSE06": 860.482}, "of_which_Kumagai_Oba_correction_eV": 0.693, "nearest_atoms": ["In -1.18 1.18 -0.80", "In 1.18 -1.18 0.80", "O -0.29 0.29 0.87", "O 0.32 2.70 -0.81", "O -2.70 -0.32 -0.81", "O 2.68 -2.70 0.79", "O 2.14 -0.25 -0.89", "O -0.24 0.25 -2.49", "O 0.25 -2.14 -0.89", "O -2.13 2.14 -2.48", "O 0.27 -2.16 2.48", "O 2.17 -0.27 2.48", "O -2.15 2.15 0.87"], "next_state_found": {"method": "HSE06", "higher_by_eV": {"HSE06": 0.15}, "net_spin_μB": 0, "structure": "One In lies on a 6-fold site of Sn, with 6 O at 2.10 to 2.16 Å. One In lies on a 6-fold site of Sn, with 6 O at 2.10 to 2.16 Å. Those two atoms are 3.18 Å apart."}}], "search": {"charges_tried": [-4, -3, -2, -1, 0, 1, 2], "r2SCAN_relaxations_in_the_small_cell": 294, "r2SCAN_relaxations_in_the_main_cell": 26, "HSE06_relaxations": 36}, "host_crystal": {"lattice": "relaxed in r²SCAN", "primitive_cell_Å": ["0.0000 0.0000 3.2003", "4.7600 0.0000 0.0000", "0.0000 4.7600 0.0000"], "atoms_Å": ["Sn 0.0000 0.0000 0.0000", "Sn 2.3800 2.3800 1.6002", "O 1.4560 1.4560 0.0000", "O 3.3040 3.3040 0.0000", "O 0.9240 3.8361 1.6002", "O 3.8361 0.9240 1.6002"], "static_permittivity_in_r2SCAN_xx_yy_zz": [11.9, 11.9, 9.6], "supercells": {"small": {"atoms": 72, "nearest_image_Å": 9.6}, "main": {"atoms": 120, "nearest_image_Å": 12.4, "matrix": [[-2, 2, -1], [2, -1, -2], [-2, -2, 1]], "k_point": [0.188, -0.23, 0.25]}, "large": {"atoms": 288, "nearest_image_Å": 16.5}}}, "notes_on_the_results": {"notes_with_values_in_HSE06_unless_they_name_another_method": ["In_Sn–In_Sn(+1) has another spin within 0.1 eV, so its spin is undecided.", "In_Sn–In_Sn(+2) has a state in which atoms of the host have joined or left their sites to take the further holes, which isn't counted. It would lie under the less positive charges for a Fermi level below 0.63 eV."]}, "run_times": ["search of many r²SCAN relaxations, four at a time, in the small cell, 8 runs (72 atoms): 442 to 1,410 s each on 16 vCPUs (AMD EPYC).", "r²SCAN relaxation, in the main cell, 29 runs: 39 to 289 s each on 8 vCPUs (AMD EPYC, Intel Xeon).", "HSE06 band edges, in the primitive cell (6 atoms): 9 s on 32 vCPUs (AMD EPYC).", "r²SCAN band edges, in the primitive cell, 2 runs (6 atoms): 8 s each on 32 vCPUs (AMD EPYC).", "HSE06 relaxation, in the main cell, 37 runs: 5 to 23 s each on one H100.", "r²SCAN relaxation, in the large cell, 4 runs: 4 to 9 s each on one H100.", "PBE0 relaxation, in the main cell, 5 runs: 5 to 9 s each on one H100.", "PBE0 band edges, in the primitive cell (6 atoms): 8 s on 32 vCPUs (AMD EPYC)."]}